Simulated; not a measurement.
{"formula": "ZrVAs", "space_group": "Pnma", "property": "plasma frequency and Fermi velocity", "method": {"name": "r²SCAN", "program": "The DFT code and BoltzTraP2 26.3.1", "known_error": "In our tests on 28 metals, its plasma frequencies missed the measured ones by 13% in the median and were mostly too high, most of all in the magnets Fe and FeSn, at 1.7 and 2.6 times the measured."}, "notes": ["BoltzTraP2 interpolated the bands from 1218 irreducible k-points. The sums over the Fermi surface are at 300 K, without spin–orbit coupling. The plasma frequency is Drude's, unscreened. All electrons are taken to have one mean free path λ, which isn't calculated. Correlations that make electrons heavier are left out.", "These are the figures of the magnetic order that is given, and can change much with that order."], "caution": "Some of these results are doubtful; see the notes after them.", "structure": {"cell": {"a": 6.801, "b": 3.614, "c": 8.146}, "sites": [["Zr", "4c", 0.0415, 0.25, 0.1686], ["V", "4c", 0.1268, 0.25, 0.5587], ["As", "4c", 0.2577, 0.25, 0.8622]], "relaxed_in": "r²SCAN", "starting_structure": "a calculated one from the Open Quantum Materials Database"}, "values": {"plasma_frequency_eV": 1.24, "rms_fermi_velocity_1e5_m_per_s": 2.07, "resistivity_times_mean_free_path_1e-16_ohm_m2": 73.8, "lowest_plasma_frequency_eV": 1.12, "highest_plasma_frequency_eV": 1.42, "resistivity_times_mean_free_path_along_best_axis_1e-16_ohm_m2": 61.4, "resistivity_times_mean_free_path_along_worst_axis_1e-16_ohm_m2": 94.9}, "ground_state": {"method": "r²SCAN", "program": "dft", "energy_above_hull_meV_per_atom": 6, "magnetic_order": "antiferromagnetic"}, "notes_on_the_results": {"notes": ["The plasma frequency is 1.42 eV along b, 1.16 along a and 1.12 along c, with a root mean square of 1.24. On their own k-mesh, these sums have 0.23 states per eV and atom at the Fermi level.", "The resistivity times λ is 61.4 × 10⁻¹⁶ Ω m² along b, 72.5 along a and 94.9 along c, with a harmonic mean of 73.8.", "In this method it has few carriers, whose number rests on a slight overlap of the bands, so these figures are only rough.", "The remaining notes are on the crystal's structure and ground state.", "The crystal lies 6 meV per atom above another structure of this formula, one from our own calculations in space group I4/mmm.", "Only some starts reach its moments, and DFT often gives such a metal moments that the real one lacks, so this one's may not be real."]}, "run_times": {"this_property": ["r²SCAN single point with band energies, 8 runs (12 atoms, 440 k-points, spin-polarised): from 40 s (bands at 75 k-points) to 96 s (bands at 320 k-points) on 16 vCPUs, summing to 9.4 min.", "BoltzTraP2, band interpolation and Boltzmann transport, 4 runs (12 atoms, 16 bands): from 3 s (75 irreducible k-points) to 13 s (1,218 irreducible k-points) on 4 vCPUs (AMD EPYC), summing to 24 s.", "Together these used 2.5 vCPU-hours."]}}